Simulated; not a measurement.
{"formula": "AuBS2", "space_group": "C2/c", "property": "Bader charges", "method": {"name": "r²SCAN+rVV10, with Bader's analysis of the density", "program": "our DFT code", "known_error": "In our tests on over 100 crystals, our DFT code's and VASP's mean charges of an element differed by 0.01 e in the median, and by about 0.3 e at most, in perchlorates, where our DFT code's match a calculation with all the electrons."}, "notes": ["A Bader charge is not an oxidation state: in a salt it's usually smaller, and in an alloy it also counts how the atoms share the space.", "Our own script averages the atoms' charges, and gives any maximum of the density on a bond between two like atoms of a non-metal or metalloid to those atoms.", "The values leave out spin–orbit coupling.", "The remaining notes are on the crystal's structure and ground state.", "The gap in r²SCAN+rVV10 is typically 20 to 30% too narrow, by our tests."], "structure": {"cell": {"a": 7.129, "b": 9.767, "c": 5.203, "beta": 113.86}, "sites": [["Au", "4e", 0, 0.0742, 0.25], ["B", "4e", 0, 0.4957, 0.25], ["S", "8f", 0.1489, 0.3944, 0.5882]], "relaxed_in": "r²SCAN+rVV10", "starting_structure": "a calculated one from the Alexandria database"}, "values": {"mean_charges_e": {"Au": 0.17, "B": 1.65, "S": -0.91}, "mean_basin_volumes_Å3": {"Au": 27.5, "B": 3.8, "S": 25.4}}, "ground_state": {"method": "r²SCAN+rVV10", "program": "our DFT code", "energy_above_hull_meV_per_atom": 74, "magnetic_order": "none"}, "run_times": {"this_property": ["Our DFT code, r²SCAN+rVV10 single point with Bader charges (8 atoms, 252 k-points): 25 s on 4 vCPUs (AMD EPYC)."]}}